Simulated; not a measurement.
{"formula": "AgPd3F9", "space_group": "C2/c", "property": "band gap", "method": {"name": "HSE06, without phonons or spin–orbit coupling", "program": "dft", "known_error": "In our one test on a magnet of a 4d or 5d metal HSE06's gap was about 2 eV wider than the measured one, and in 44 magnetic insulators of 3d metals it missed by 0.7 eV on average."}, "notes": ["The least direct gap is taken within one spin.", "Coordinates of k are in the reciprocal axes of the conventional cell.", "The remaining notes are on the crystal's structure and ground state.", "Without a U, r²SCAN can turn an insulating oxide or halide with moments into a metal.", "r²SCAN can give a metal moments that are too large, or that the real one lacks, and can choose the wrong order."], "caution": "Some of these results are doubtful; see the notes after them.", "structure": {"cell": {"a": 17.467, "b": 7.689, "c": 6.13, "beta": 102.49}, "sites": [["Ag", "4c", 0.25, 0.25, 0], ["Pd", "4e", 0, 0.4869, 0.25], ["Pd", "8f", 0.1018, 0.1459, 0.5708], ["F", "4a", 0, 0, 0], ["F", "8f", 0.0773, 0.3294, 0.8167], ["F", "8f", 0.0775, 0.2993, 0.298], ["F", "8f", 0.1476, 0.0149, 0.8473], ["F", "8f", 0.2008, 0.2711, 0.6471]], "relaxed_in": "r²SCAN", "starting_structure": "a calculated one from the Alexandria database"}, "values": {"band_gap_eV": 0.47, "gap_type": "indirect, but nearly direct", "valence_top_at": "zone-boundary point k = (1, 0, 0)", "conduction_bottom_at": "zone-boundary point k = (0, 0, 0.5)", "least_direct_gap_eV": 0.49, "least_direct_gap_at": "zone-boundary point k = (1, 0, 0)", "sizes_of_the_largest_moments_within_atomic_spheres_μB": {"Pd": 0.63}}, "ground_state": {"method": "r²SCAN", "program": "dft", "energy_above_hull_meV_per_atom": 103, "band_gap_eV": 0.0, "magnetic_order": "ferrimagnetic", "kind_of_order_is_decided_in_this_method": false}, "notes_on_the_results": {"notes": ["Both edges belong to the majority spin.", "HSE06's run for the gap ends with other moments than the ground state's: the net moment per formula unit goes from 0.36 to 0.00 μB.", "The remaining notes are on the crystal's structure and ground state.", "The magnetic order is undecided, since the lowest states are too close to rank with confidence.", "A distortion to a lower symmetry strains the crystal by up to 0.9% and shifts atoms by up to 0.05 Å, which is averaged out in the structure that is given."]}, "run_times": {"this_property": ["HSE06 single point with band energies, 3 runs (26 atoms, 45 k-points, spin-polarised): from 97 s to 2.2 min (both of those: bands at 12 k-points) on 32 vCPUs (AMD EPYC), summing to 5.5 min.", "PBEsol+U single point, 4 runs (26 atoms, 8 k-points, spin-polarised): 15 to 21 s each on 4 vCPUs (AMD EPYC), summing to 72 s.", "PBEsol+U search for the lowest filling of the orbitals (26 atoms, 8 k-points, spin-polarised, light settings): 1.8 min on 4 vCPUs (AMD EPYC).", "PBEsol+U single point, 2 runs (26 atoms, 8 k-points, spin-polarised): 35 to 41 s each on 4 vCPUs (AMD EPYC).", "Together these used 3.2 vCPU-hours."]}}